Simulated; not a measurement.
{"formula": "Ti2FeSi2", "space_group": "C2/m", "property": "relaxed structure and formation energy", "method": {"name": "r²SCAN", "program": "dft", "known_error": "On magnetic metals in our tests, it missed measured formation enthalpies by 0.08 eV per atom and volumes by 2% on average. Its competing phases and elements may have used any of our builds. Put on one zero, their energies agreed within 0.13 meV per atom in nine of ten, but about one magnetic run in fifty ended in another state."}, "notes": ["A learned potential took the relaxation's first steps, and DFT finished it. No distortion of lower symmetry was looked for, except any that an order of spins or orbitals brings, so the crystal may be unstable against one.", "The hull is built from a list of measured and predicted phases of these elements, in the same method. Most of those were relaxed by a learned potential and then loosely by DFT, which in a few left the potential's cell as it was.", "In our tests the cohesive energies of 22 transition metals missed by 0.4 eV per atom on average, and a compound carries its elements' errors in proportion.", "The states at the Fermi level are averaged over about 0.1 eV.", "A label such as Ti1 counts that element's sites, in the structure's order.", "The formation energy is relative to ω-Ti (lower in r²SCAN than its usual form), ferromagnetic bcc Fe and diamond Si.", "Our list of phases has no other structure of this formula, so none was compared.", "r²SCAN puts the magnetic metals Cr, Fe and Co too low in energy beside many of their compounds, so one that has been made can seem unstable, most of all where that element is among its competing phases. In our tests, the formation energies of CoSb, Co₂P, Zr₂Co, HfCo₂, FeGe, FeSi and Cr₃Si lay about 0.1 to 0.2 eV per atom above measured ones, but those of Pt's alloys with Cr or Fe (CrPt₃, FePt, FePt₃ and Fe₃Pt) lay about as far below.", "r²SCAN can give a metal moments that are too large, or that the real one lacks, and can choose the wrong order."], "values": {"formation_energy_eV_per_atom": -0.648, "energy_above_hull_meV_per_atom": 60, "cohesive_energy_eV_per_atom": 5.32, "band_gap_eV": 0.0, "states_at_fermi_level_per_eV_per_atom": 0.42, "unenhanced_sommerfeld_coefficient_mJ_per_K2_per_mol_of_atoms": 1.0, "density_g_per_cm3": 4.94, "volume_Å3_per_atom": 13.95, "magnetic_order": "antiferromagnetic", "kind_of_order_is_decided_in_this_method": true, "net_moment_μB_per_formula_unit": 0.0, "dimensions_of_bonding": 3, "is_polar": false, "nearest_neighbours_Å": {"Fe–Si": 2.21, "Ti–Si": 2.57}, "neighbours": {"Ti1": "7 Si at 2.58 to 2.97 Å, 4 Fe (2 at 2.62, 1 at 2.70 and 1 at 2.90 Å) and 5 Ti at 3.10 to 3.39 Å", "Ti2": "6 Si at 2.57 to 2.75 Å, 7 Ti at 2.99 to 3.39 Å and 2 Fe at 2.99 Å", "Fe": "4 Si (2 at 2.21, 1 at 2.27 and 1 at 2.32 Å), 6 Ti at 2.62 to 2.99 Å and 2 Fe at 2.80 Å", "Si1": "3 Fe (2 at 2.21 and 1 at 2.27 Å), 1 Si at 2.40 Å and 6 Ti at 2.57 to 2.97 Å", "Si2": "1 Fe at 2.32 Å, 1 Si at 2.40 Å and 7 Ti at 2.58 to 2.75 Å"}, "lowest_mixture_of_other_formulas": [{"formula": "TiFeSi", "space_group": "P-62m", "share_of_atoms": 0.6, "formation_energy_eV_per_atom": -0.649, "structure_is_from": "the Materials Project"}, {"formula": "TiSi", "space_group": "Pnma", "share_of_atoms": 0.4, "formation_energy_eV_per_atom": -0.796, "structure_is_from": "the Materials Project"}], "energy_above_that_mixture_meV_per_atom": 60}, "structure": {"cell": {"a": 9.352, "b": 3.768, "c": 8.957, "beta": 117.84}, "sites": [["Ti", "4i", 0.0073, 0, 0.3308], ["Ti", "4i", 0.1804, 0, 0.0972], ["Fe", "4i", 0.282, 0, 0.6273], ["Si", "4i", 0.3553, 0, 0.4191], ["Si", "4i", 0.4783, 0, 0.1222]], "relaxed_in": "r²SCAN", "before_relaxation": {"source": "a calculated one from the Alexandria database", "space_group": "C2/m", "cell": {"a": 9.373, "b": 3.785, "c": 8.946, "beta": 117.78}, "sites": [["Ti", "4i", 0.0056, 0, 0.3308], ["Ti", "4i", 0.18, 0, 0.0984], ["Fe", "4i", 0.2799, 0, 0.6269], ["Si", "4i", 0.3548, 0, 0.4189], ["Si", "4i", 0.4784, 0, 0.1232]]}}, "notes_on_the_results": {"notes": ["The relaxed crystal is itself among the listed phases, one from Alexandria."]}, "run_times": {"relaxation_and_ground_state": ["The learned potential PET-OMat, first guess at the structure, which DFT may not use (10 atoms): 8 s on 4 vCPUs (AMD EPYC).", "r²SCAN single point, 4 runs (spin-polarised): from 3 s (10 atoms, 100 k-points) to 5 s (20 atoms, 400 k-points) on one H100 GPU, summing to 17 s.", "r²SCAN single point, 23 runs: from 9 s (10 atoms, 288 k-points, light settings) to 1.8 min (20 atoms, 144 k-points, spin-polarised, light settings) on 4 vCPUs, summing to 15 min.", "r²SCAN single point, 3 runs: from 9 s (10 atoms, 800 k-points) to 21 s (20 atoms, 144 k-points, spin-polarised, light settings) on 16 vCPUs (AMD EPYC), summing to 48 s.", "r²SCAN relaxation, 3 runs (10 atoms, 288 k-points): from 32 s (6 steps) to 1.7 min (spin-polarised, 10 steps) on 4 vCPUs, summing to 3.9 min.", "r²SCAN relaxation, 3 runs (spin-polarised): from 5 s (20 atoms, 150 k-points, 7 steps) to 6 s (20 atoms, 160 k-points, 7 steps) on one H100 GPU, summing to 17 s.", "r²SCAN relaxation (10 atoms, 288 k-points, 8 steps): 18 s on 16 vCPUs (AMD EPYC).", "r²SCAN single point with band energies (20 atoms, 400 k-points, bands at 253 k-points, spin-polarised): 3.8 min on 16 vCPUs (AMD EPYC).", "Together these used 2.6 vCPU-hours and 34 s of an H100."]}}